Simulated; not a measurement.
{"formula": "TeO2", "space_group": "Pbca", "property": "thermal expansion", "method": {"name": "the quasi-harmonic approximation to first order (Grüneisen's relation), by finite displacements in r²SCAN+rVV10", "program": "The DFT code for the forces and stresses, with our own scripts for the phonons and their sums", "known_error": "In our test of r²SCAN+rVV10 on four simple layered crystals whose results were settled, none of them a halide, a metal or a magnet, the mean coefficient was up to 15% from the measured one, and an axis's up to a third."}, "notes": ["Wavevectors q are in the reciprocal axes of the conventional cell.", "The values leave out spin–orbit coupling.", "The remaining notes are on the crystal's structure and ground state.", "A real form can lie above another if it is made at high pressure or temperature. DFT can also misrank two forms, as r²SCAN puts rutile above anatase, and hcp Co above bcc.", "The gap in r²SCAN+rVV10 is typically 20 to 30% too narrow, by our tests."], "structure": {"cell": {"a": 5.359, "b": 5.61, "c": 12.159}, "sites": [["Te", "8c", 0.0205, 0.123, 0.1177], ["O", "8c", 0.139, 0.1697, 0.9715], ["O", "8c", 0.2137, 0.0808, 0.6666]], "relaxed_in": "r²SCAN+rVV10", "starting_structure": "a measured one from the Crystallography Open Database"}, "values": {"mean_linear_expansion_at_300_K_1e-6_per_K": null}, "ground_state": {"method": "r²SCAN+rVV10", "program": "dft", "energy_above_hull_meV_per_atom": 7, "magnetic_order": "none"}, "notes_on_the_results": {"notes": ["The expansion isn't settled, since no other superlattice bears this one out. The numbers that follow may be far off, and aren't counted as results. The phonons are frozen waves at the 5 distinct wavevectors of a superlattice 15.5 Å across, in supercells of up to 96 atoms, with the crystal pulled and pushed by up to 0.8%. The modes that bend and part the layers lie in a small part of the zone, so our own scripts interpolate the force constants to a dense mesh, leaving out the long-range field of any polar mode. A superlattice 10.7 Å across was passed over, since its interpolated modes dip too low.", "At 300 K the mean linear coefficient is 10.6 × 10⁻⁶/K: 21.7 along a, 5.8 along b and 4.1 along c. The mean coefficient is 8.2 at 100 K, 10.1 at 200 K, 10.7 at 400 K, 10.7 at 500 K and 10.7 at 700 K. By 1000 K its length along an axis has changed by over 1.7%, beyond which this first-order theory isn't trusted. At face value, and if the crystal stays solid, it gives 10.7 at 1000 K, 10.7 at 1300 K and an average of 10.7 from 300 to 1000 K, which isn't counted as a result. The modes and the stiffness are kept as at 0 K, so above 300 K a real crystal's coefficient usually rises further than these do.", "At 300 K the coefficient is the mean Grüneisen parameter, 0.52, times the heat capacity, 2.14 J/(K cm³), over three times the bulk modulus, 35.2 GPa by Reuss's bound, all at the volume that zero-point motion gives at 0 K. The first two multiply to the thermal pressure coefficient, by which the pressure rises at fixed volume: 1.11 MPa/K. The full quasi-harmonic approximation, which lets the crystal soften as it swells, gives 11.4 × 10⁻⁶/K, and in insulators tends to overshoot. Here the full approximation takes each frequency as a straight line in the strain. In our test on seven cubic crystals, a fifth to a third of its rise over the first-order value came from that simplification.", "The lowest third of the modes, at 115 cm⁻¹ on average and with 67% of their kinetic energy on Te, have a Grüneisen parameter of 1.03, and add 8.5 × 10⁻⁶/K to the mean coefficient. For the middle third (287 cm⁻¹, 73% on O) those are 0.30 and 2.2, and for the highest (582 cm⁻¹, 94% on O) −0.04 and −0.2. Each parameter may be off by 0.4 or more. Modes with a negative Grüneisen parameter cancel 6% of what the rest adds.", "If the cell were held, the thermal pressure would grow by 1.20 along a, 1.49 along b and 0.94 along c, in MPa/K. The compliances that turn that into strain, at the volume of 0 K, are S₁₁ = 52.2, S₂₂ = 17.1, S₃₃ = 30.2, S₁₂ = −15.6, S₁₃ = −19.1 and S₂₃ = −0.86 per TPa.", "Zero-point motion changes the static crystal's volume by +0.24%, and warming to 300 K by a further +0.74%, which makes 15.38 Å³ per atom. That takes the bulk modulus from the static crystal's 35.6 GPa to 33.2. The heat capacity at 300 K is 19.7 J/(K·mol of atoms) at constant volume, and 19.8 at constant pressure.", "The calculated modes' frequencies follow, in cm⁻¹ at the volume of 0 K, with each one's Grüneisen parameter under an even pressure in brackets. At Γ: 30 (3.88), 44 (2.57), 55 (4.85), 57 (−0.41), 65 (0.46), 67 (0.78), 72 (0.60), 90 (0.67), 92 (1.07), 104 (0.39), 110 (0.46), 147 (0.82), 149 (0.68), 166 (0.48), 171 (−0.26), 172 (0.74), 173 (0.80), 178 (1.38), 181 (0.21), 188 (0.04), 194 (0.30), 213 (0.31), 216 (0.37), 218 (0.40), 219 (0.20), 234 (0.75), 236 (0.34), 240 (0.45), 242 (0.30), 243 (0.46), 252 (0.33), 273 (−0.21), 277 (−0.09), 281 (−0.39), 283 (−0.17), 311 (0.53), 319 (0.09), 321 (0.67), 324 (0.27), 327 (0.75), 334 (0.34), 355 (0.31), 357 (0.33), 364 (0.35), 396 (0.22), 402 (0.76), 409 (0.35), 444 (0.25), 445 (0.11), 445 (0.19), 445 (0.17), 482 (0.18), 483 (0.20), 554 (−0.06), 557 (−0.13), 570 (−0.08), 575 (−0.02), 583 (−0.23), 583 (−0.24), 631 (−0.37), 634 (−0.36), 2 × 657 (−0.16), 684 (−0.20), 707 (−0.29), 709 (−0.08), 709 (−0.23), 712 (−0.03), 755 (0.02). At q = (0, 1/2, 0): 2 × 60 (2.26), 2 × 68 (1.89), 2 × 73 (0.88), 2 × 74 (1.14), 2 × 103 (1.65), 2 × 104 (2.11), 2 × 138 (0.60), 2 × 141 (0.40), 2 × 164 (0.19), 2 × 167 (0.45), 2 × 179 (0.66), 2 × 184 (0.77), 2 × 220 (0.08), 2 × 226 (0.12), 2 × 235 (0.45), 2 × 237 (0.57), 2 × 258 (0.02), 2 × 263 (0.20), 2 × 315 (0.46), 2 × 315 (0.41), 2 × 326 (0.44), 2 × 331 (0.39), 2 × 366 (0.19), 2 × 372 (0.22), 2 × 427 (0.13), 2 × 428 (0.07), 2 × 473 (0.15), 2 × 481 (0.27), 2 × 533 (−0.53), 2 × 535 (−0.58), 2 × 647 (−0.20), 2 × 653 (−0.14), 2 × 680 (−0.13), 2 × 712 (−0.06), 2 × 720 (−0.07), 2 × 740 (−0.01). At q = (1/4, 1/4, 1/2): 2 × 37 (1.26), 2 × 50 (1.69), 2 × 70 (0.69), 2 × 76 (1.83), 2 × 86 (0.89), 2 × 98 (1.36), 2 × 123 (0.87), 2 × 146 (0.66), 2 × 155 (0.40), 2 × 171 (0.75), 2 × 180 (0.48), 2 × 203 (0.40), 2 × 210 (0.40), 2 × 224 (0.32), 2 × 234 (0.42), 2 × 240 (0.41), 2 × 256 (−0.06), 2 × 278 (0.08), 2 × 298 (0.40), 2 × 304 (0.43), 2 × 329 (0.32), 2 × 338 (0.38), 2 × 358 (0.30), 2 × 372 (0.22), 2 × 428 (0.25), 2 × 444 (0.15), 2 × 463 (0.17), 2 × 481 (0.20), 2 × 539 (−0.48), 2 × 577 (−0.21), 2 × 617 (−0.23), 2 × 637 (−0.29), 2 × 656 (−0.15), 2 × 690 (−0.04), 2 × 725 (−0.13), 2 × 748 (−0.03). At q = (1/2, 0, 0): 2 × 49 (1.00), 2 × 53 (2.73), 2 × 73 (2.02), 2 × 77 (1.78), 2 × 79 (1.17), 2 × 89 (1.46), 2 × 143 (0.99), 2 × 147 (1.27), 2 × 157 (0.72), 2 × 162 (1.02), 2 × 183 (0.12), 2 × 191 (0.47), 2 × 218 (0.34), 2 × 225 (0.45), 2 × 236 (0.40), 2 × 239 (0.36), 2 × 267 (0.32), 2 × 275 (0.39), 2 × 306 (0.30), 2 × 313 (0.07), 2 × 332 (0.39), 2 × 339 (0.24), 2 × 357 (0.23), 2 × 360 (0.22), 2 × 442 (0.10), 2 × 449 (0.15), 2 × 468 (0.09), 2 × 469 (0.15), 2 × 541 (−0.41), 2 × 541 (−0.39), 2 × 593 (−0.27), 2 × 595 (−0.30), 2 × 668 (−0.04), 2 × 672 (−0.01), 4 × 756 (−0.06). At q = (1/2, 1/2, 0): 4 × 45 (0.92), 4 × 74 (0.99), 4 × 79 (0.48), 4 × 148 (0.11), 4 × 152 (0.90), 4 × 204 (0.59), 4 × 213 (0.48), 4 × 235 (0.52), 4 × 268 (−0.41), 4 × 286 (0.40), 4 × 336 (0.49), 4 × 366 (0.27), 4 × 436 (0.27), 4 × 469 (0.18), 4 × 575 (−0.25), 4 × 635 (−0.34), 4 × 688 (−0.03), 4 × 706 (−0.18).", "In DFT the crystal has no imaginary mode at the wavevectors that were calculated for these numbers, at the volume that it has at rest. It is stable throughout the zone in the learned potential PET-OMAD, on a structure that the potential relaxed and DFT didn't. But in the learned potentials PET-MAD and PET-OMat, which relax the structure in place of DFT, the crystal has imaginary modes of 41i and 41i cm⁻¹ at rest or under a slight strain. None of the distortions that DFT tried, which a separate search in learned potentials chose and which were frozen in with nothing relaxed, lowers its energy by as much as 0.3 meV per atom. If it has a very soft mode after all, so few wavevectors miss what that adds. Left out are defects, melting and other changes of phase, and any anharmonicity beyond the modes' shift with strain.", "A separate calculation of its harmonic spectrum, by frozen waves, found no imaginary mode at its own wavevectors.", "The remaining notes are on the crystal's structure and ground state.", "The crystal lies 7 meV per atom above another structure of this formula, a measured one (COD 1530871) in space group P4_32_12, whose strongest bonds, judged by their lengths, form a three-dimensional network."]}, "run_times": {"this_property": ["The learned potential PET-OMAD, relaxation, and quasi-harmonic phonons in supercells (24-atom unit cell): 6.6 min on 4 vCPUs (AMD EPYC).", "The learned potential PET-MAD, relaxation, and quasi-harmonic phonons in supercells (24-atom unit cell): 9.8 min on 4 vCPUs (AMD EPYC).", "The learned potential PET-OMat, relaxation, and quasi-harmonic phonons in supercells (24-atom unit cell): 3.7 min on 4 vCPUs (Intel Xeon).", "The learned potential PET-MAD, search for soft phonons and shears in small supercells, with nothing relaxed (24-atom unit cell, 8 irreducible q-points): 46 s on 4 vCPUs (AMD EPYC).", "The learned potential PET-OMat, search for soft phonons and shears in small supercells, with nothing relaxed (24-atom unit cell, 8 irreducible q-points): 41 s on 4 vCPUs (AMD EPYC).", "r²SCAN+rVV10 single point, 384 runs: from 8 s (24 atoms, 40 k-points) to 89 s (96 atoms, 12 k-points) on 16 vCPUs, summing to 3.0 h.", "r²SCAN+rVV10 single point, 33 runs (24 atoms, 64 k-points): 17 to 29 s each on 4 vCPUs (AMD EPYC), summing to 11 min.", "r²SCAN+rVV10 single point (24 atoms, 64 k-points): 25 s on 4 vCPUs (AMD EPYC).", "Together these used 51 vCPU-hours."]}}